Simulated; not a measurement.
{"formula": "Cl3F", "space_group": "Cmc2_1", "property": "effective masses", "method": {"name": "r²SCAN+rVV10 without spin–orbit coupling or phonons, as the bare bands' conductivity masses, averaged over each edge's carriers at 300 K", "program": "Our DFT code and BoltzTraP2 26.3.1"}, "notes": ["A carrier's mass is the harmonic mean over directions.", "The distance to the next band is the least at one k-point, among the states within 0.1 eV of the edge.", "Coordinates of k are in the reciprocal axes of the conventional cell.", "The remaining notes are on the crystal's structure and ground state.", "In a crystal of molecules, the gap in r²SCAN+rVV10 was typically 35 to 45% narrower than by G₀W₀ in our tests."], "caution": "Some of these results are doubtful; see the notes after them.", "structure": {"cell": {"a": 6.53, "b": 7.881, "c": 7.236}, "sites": [["Cl", "4a", 0, 0.0317, 0], ["Cl", "4a", 0, 0.2795, 0.0717], ["Cl", "4a", 0, 0.3149, 0.4122], ["F", "4a", 0, 0.3596, 0.6444]], "relaxed_in": "r²SCAN+rVV10", "starting_structure": "a calculated one from the Open Quantum Materials Database"}, "values": {"electron_mass_mₑ": 1.5, "electron_masses_by_direction_mₑ": {"along b": 0.83, "along c": 1.3, "along a": 22}, "electron_density_of_states_mass_mₑ": 5.5, "effective_density_of_conduction_states_at_300_K_per_cm3": 3.2e+20, "conduction_bottom_at": "near k = (0, 0.51, 0.5)", "distance_to_the_next_conduction_band_eV": 0.0, "hole_mass_mₑ": 3.5, "hole_masses_by_direction_mₑ": {"along b": 2.2, "along a": 3.7, "along c": 7.2}, "hole_density_of_states_mass_mₑ": 3.7, "effective_density_of_valence_states_at_300_K_per_cm3": 1.8e+20, "valence_top_at": "zone-boundary point k = (0, 1, 0)", "distance_to_the_next_valence_band_eV": 0.0}, "ground_state": {"method": "r²SCAN+rVV10", "program": "our DFT code", "energy_above_hull_meV_per_atom": 41, "magnetic_order": "none"}, "repeats": [{"of": "a calculation of effective masses", "report": ["Carrier masses, on the structure that our DFT code relaxed, by BoltzTraP2 on VASP's bands in r²SCAN+rVV10 without spin–orbit coupling, whose gap is 2.55 eV. They are averaged over the carriers in all of a band edge's valleys at 300 K, with one relaxation time. Below, k is in the reciprocal axes of the conventional cell.", "Electrons, whose edge lies at a point near k = (0, 0.51, 0.5): 0.84 mₑ along b, 1.25 along c and 22.1 along a, with a harmonic mean of 1.47. Their density-of-states mass, with all bands and valleys, is 5.46 mₑ. Two bands meet at the edge, to within 5 meV.", "Holes, whose edge lies at the zone-boundary point k = (0, 1, 0): 2.22 mₑ along b, 3.74 along a and 7.20 along c, with a harmonic mean of 3.51. Their density-of-states mass, with all bands and valleys, is 3.71 mₑ. At the edge's own wavevector, the next band lies 0.30 eV lower. Among the states within 0.1 eV of the edge, that vertical distance falls to zero.", "Each run chooses its own uniform k-mesh, which here has 300 points, so part of any difference from another run may be the mesh's."], "run_times": {"this_calculation": ["BoltzTraP2, band interpolation and Boltzmann transport (8 atoms, 5 bands, 564 irreducible k-points): 7 s on 4 vCPUs (Intel Xeon)."]}}], "notes_on_the_results": {"notes": ["Two bands meet at the conduction bottom, to within 5 meV."], "on_the_method": {"known_error": "We have no test on crystals of molecules or on bands as narrow as its holes', whose masses depend strongly on the functional, and whose real carriers often hop as small polarons."}}, "run_times": {"this_property": ["Our DFT code, r²SCAN+rVV10 single point with band energies, 2 runs (8 atoms, 60 k-points): 7 s (bands at 1 k-point) and 17 s (bands at 60 k-points) on 4 vCPUs (Intel Xeon).", "Our DFT code, r²SCAN+rVV10 single point with band energies, 4 runs (8 atoms, 60 k-points): from 8 s (bands at 289 k-points) to 19 s (bands at 320 k-points) on 16 vCPUs (Intel Xeon), summing to 54 s.", "BoltzTraP2, band interpolation and Boltzmann transport (8 atoms, 5 bands, 561 irreducible k-points): 3 s on 4 vCPUs (AMD EPYC).", "Together these used 16 vCPU-minutes."]}}